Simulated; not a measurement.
{"material": "Hf0.5Zr0.5O2 with Ga on 12.5% of the cation sites and compensating vacancies on 3.12% of the O sites, as a (001) film at 0% biaxial strain", "wanted": "its permittivity, stiffness and piezoelectric constants", "series": ["Hf0.5Zr0.5O2 with 2n Ga on cation sites and n anion vacancies, in a cell of 32 formula units, as a (001) film at 0% strain: the number n changes", "Hf0.5Zr0.5O2 with 4 X on cation sites and 2 anion vacancies, in a cell of 32 formula units, as a (001) film at 0% strain: the element X changes", "Fluorite oxides with 4 Ga on cation sites and 2 anion vacancies, in a cell of 32 formula units, as a (001) film at 0% strain: the host changes", "Hf0.5Zr0.5O2 with 4 Ga on cation sites and 2 anion vacancies, in a cell of 32 formula units, as a (001) film: the strain changes"], "method": "Plane-wave PAW DFT in our DFT code, at 0 K, in a neutral periodic cell of 32 formula units, Hf14Zr14Ga4O62, with a smooth cutoff centred at 570 eV (510 in HSE06). Structures were searched with the learned potential PET-MAD, and relaxed on the forces of r²SCAN+rVV10. The cations are in one fixed quasi-random arrangement. Vacancies and guest anions are on the lowest sites that a search of each stress-free phase found. The search for the tetragonal phase leans against forms in which Hf and Zr lose their eighth bond, so such a form can lie lower. The film is a bulk cell with no surfaces, whose plane is held at this strain from the same composition's stress-free polar phase (positive is tensile). It can stretch and shear out of that plane. The other phases are clamped to that plane, each in the lowest of the orientations that fit it best. One that wasn't found may last in an orientation that fits less well. Values in r²SCAN, PBEsol and LDA are each relaxed again in that functional, on its own lattice. Gaps are between the last filled and the first empty level on four k-points that include Γ, after a search for lower electronic states, and HSE06's are on the r²SCAN+rVV10 structures. Optical permittivities and Born charges are by perturbation theory, on k-points that our DFT code refines. The ions' harmonic response, the stiffness and the Berry phases are by finite differences on the k-point (¼, ¼, ¼).", "definitions": "Permittivities are relative and at fixed strain, stiffnesses are at fixed field, and piezoelectric constants are the proper ones. All are those of one domain, with no part from moving walls, hopping defects or a change of phase. Axes 1, 2 and 3 are x, y and z, which lie along or near each cell's a, b and c. In the polar phase a is the long axis, and c points along the polarisation as counted from the fluorite structure. The tetragonal phase has a cell like the fluorite's, and its fourfold axis is that of its largest shift, which is usually a. d33f is along the normal of the film, with the plane across it clamped. A mean is a third of the trace. Stiffnesses are the slopes of the stress in the strained state, and C13 is that of σ3. The effective polar frequency is that at which one vibration with all the Born charges' strength would give the ions' part of the permittivity. The shifts are means along axis 3, for a field or a strain along it, and linearity is tested only there. Coordinations are Hoppe's effective ones.", "known_errors": ["Mean errors of r²SCAN+rVV10 against measurements at room temperature, with marks that were set beforehand: monoclinic and polar fluorites' static permittivity, 17% on 4 values (mark 25%); bulk yttria-stabilised zirconia's static permittivity, 21% on 4 values (mark 20%) and 44% on 1 change with doping, which misses; doped tetragonal and cubic films' static permittivity, 41% on 6 values (mark 25%), which misses; yttria-stabilised zirconia's optical permittivity, 9% on 1 value (mark 10%).", "For HfO2 and its alloys alone, the sizes were off by these amounts: static permittivity −31 to +145% (8 values).", "For ZrO2 and its alloys alone, the sizes were off by these amounts: static permittivity −11 to +27% (6 values); optical permittivity +9% (1 value).", "Laboratories differ by up to about half on these permittivities. Stiffnesses, piezoelectric constants, strained films and uncompensated vacancies weren't checked against measurements.", "Against denser k-meshes, in one or two doped cells, the semilocal permittivities, stiffnesses and e33 moved by 0.2% at most, and the shears' e by under 2%, but the one k-point splits tetragonal HfO2's two equal principal values by up to 6%.", "In 16 polar cells VASP, along our DFT code's patterns of shifts, differed on average by 2.9% in the ions' part of ε33, 3.7% in e33 and 0.6% in C33.", "In 3 doped hafnias, the standard deviation between two or three quasi-random arrangements was 0 to 2% in the monoclinic phase's mean static permittivity, 1 to 5% in the polar one's, 18 to 39% in the tetragonal one's and 7 to 43% in e33.", "In 5 doped zirconias, the standard deviation between two or three quasi-random arrangements was 0 to 1% in the monoclinic phase's mean static permittivity, 1 to 10% in the polar one's, 2 to 7% in the tetragonal one's and 3 to 32% in e33."], "doubts": ["Some of these results are doubtful; see the notes after them."], "phases": {"polar orthorhombic (Pca2₁)": {"mean_static_permittivity": {"r²SCAN+rVV10": 23.6, "r²SCAN": 24.2, "PBEsol": 25.2, "LDA": 25.1}, "static_permittivity_normal_to_the_film": {"r²SCAN+rVV10": 27.0, "r²SCAN": 27.5, "PBEsol": 28.8, "LDA": 30.2}, "static_permittivity_11_22_33": {"r²SCAN+rVV10": [19.6, 24.2, 27.0], "r²SCAN": [20.0, 25.2, 27.5], "PBEsol": [20.8, 26.0, 28.8], "LDA": [20.0, 25.2, 30.2]}, "mean_optical_permittivity": {"r²SCAN+rVV10": 4.73, "r²SCAN": 4.7, "PBEsol": 5.15, "LDA": 5.15}, "e33_C_per_m2": {"r²SCAN+rVV10": -1.28, "r²SCAN": -1.24, "PBEsol": -1.29, "LDA": -1.49}, "e31_C_per_m2": {"r²SCAN+rVV10": -1.39, "r²SCAN": -1.59, "PBEsol": -1.29, "LDA": -0.81}, "e32_C_per_m2": {"r²SCAN+rVV10": -1.5, "r²SCAN": -1.47, "PBEsol": -1.51, "LDA": -1.69}, "e15_C_per_m2": {"r²SCAN+rVV10": -0.16, "r²SCAN": -0.2, "PBEsol": -0.12, "LDA": -0.05}, "e24_C_per_m2": {"r²SCAN+rVV10": 0.59, "r²SCAN": 0.54, "PBEsol": 0.63, "LDA": 0.78}, "d33f_pm_per_V": {"r²SCAN+rVV10": -3.39, "r²SCAN": -3.28, "PBEsol": -3.56, "LDA": -3.98}, "C11_C22_C33_GPa": {"r²SCAN+rVV10": [319, 367, 372], "r²SCAN": [299, 363, 368], "PBEsol": [307, 350, 356], "LDA": [337, 369, 373]}, "C23_C13_C12_GPa": {"r²SCAN+rVV10": [128, 97, 125], "r²SCAN": [126, 89, 116], "PBEsol": [123, 97, 122], "LDA": [131, 112, 139]}, "C44_C55_C66_GPa": {"r²SCAN+rVV10": [73, 58, 84], "r²SCAN": [71, 52, 81], "PBEsol": [67, 53, 80], "LDA": [70, 58, 83]}, "gap_eV": {"r²SCAN+rVV10": 4.3, "r²SCAN": 4.33, "PBEsol": 3.78, "LDA": 3.79, "HSE06": 5.44}, "lattice_constants_A": {"r²SCAN+rVV10": [5.251, 5.015, 5.061], "r²SCAN": [5.272, 5.027, 5.075], "PBEsol": [5.244, 5.013, 5.056], "LDA": [5.192, 4.975, 5.013]}, "what_explains_them_in_r²SCAN+rVV10": {"angles_deg": [89.6, 89.1, 90.0], "volume_per_cation_site_A3": 33.32, "density_g_per_cm3": 7.861, "by_element": {"Ga": {"coordination": 5.1, "bond_A": 1.96, "bader_charge_e": 2.0, "mean_born_charge_e": 3.44, "shift_against_O_pm_per_MV_per_cm": 0.86, "shift_against_O_pm_per_percent_of_strain": -0.69}, "Hf": {"coordination": 6.4, "bond_A": 2.116, "bader_charge_e": 2.72, "mean_born_charge_e": 5.16, "shift_against_O_pm_per_MV_per_cm": 0.95, "shift_against_O_pm_per_percent_of_strain": -0.68}, "Zr": {"coordination": 6.4, "bond_A": 2.13, "bader_charge_e": 2.68, "mean_born_charge_e": 5.25, "shift_against_O_pm_per_MV_per_cm": 1.03, "shift_against_O_pm_per_percent_of_strain": -1.15}, "O": {"coordination": 3.2, "bond_A": 2.101, "bader_charge_e": -1.35, "mean_born_charge_e": -2.57}}, "mean_stress_in_the_plane_GPa": -0.1, "anions'_mean_polar_shift_A": 0.195, "vacancies'_and_guest_anions'_sites": [{"what": "anion vacancy", "bonded_sites": ["Ga", "Hf", "Zr"], "nearest_dopant_A": 2.1, "nearest_vacancy_A": 2.8}, {"what": "anion vacancy", "bonded_sites": ["Ga", "Zr", "Zr"], "nearest_dopant_A": 2.2, "nearest_vacancy_A": 2.8}], "effective_polar_frequency_per_cm": 292, "ions'_part_of_the_permittivity_33": {"linear": 22.3, "between fields of ±1 MV/cm": 22.5}, "with_the_ions_clamped": {"e33_C_per_m2": 0.44, "C33_GPa": 437}, "ions'_part_of_e33_C_per_m2": {"linear": -1.72, "between strains of ±0.5%": -1.72}}}, "tetragonal (P4₂/nmc)": {"orientation": "It has its fourfold axis in the film's plane.", "mean_static_permittivity": {"r²SCAN+rVV10": 27.1, "r²SCAN": 26.4, "PBEsol": 27.0, "LDA": 34.2}, "static_permittivity_normal_to_the_film": {"r²SCAN+rVV10": 27.9, "r²SCAN": 28.3, "PBEsol": 29.5, "LDA": 30.5}, "static_permittivity's_principal_values": {"r²SCAN+rVV10": [20.1, 27.9, 33.4], "r²SCAN": [19.9, 27.8, 31.4], "PBEsol": [21.1, 27.7, 32.2], "LDA": [21.1, 28.4, 53.2]}, "mean_optical_permittivity": {"r²SCAN+rVV10": 4.75, "r²SCAN": 4.72, "PBEsol": 5.17, "LDA": 5.18}, "gap_eV": {"r²SCAN+rVV10": 4.26, "r²SCAN": 4.3, "PBEsol": 3.72, "LDA": 3.69, "HSE06": 5.4}, "lattice_constants_A": {"r²SCAN+rVV10": [5.251, 5.015, 5.052], "r²SCAN": [5.272, 5.027, 5.067], "PBEsol": [5.244, 5.013, 5.049], "LDA": [5.192, 4.975, 5.005]}, "share_of_Hf_and_Zr_with_eight_bonds_of_those_that_vacancies_allow": {"r²SCAN+rVV10": 0.48, "r²SCAN": 0.43, "PBEsol": 0.43, "LDA": 0.48}, "what_explains_them_in_r²SCAN+rVV10": {"angles_deg": [89.7, 89.5, 90.0], "volume_per_cation_site_A3": 33.26, "density_g_per_cm3": 7.874, "by_element": {"Ga": {"coordination": 4.2, "bond_A": 1.896, "bader_charge_e": 1.98, "mean_born_charge_e": 3.29, "shift_against_O_pm_per_MV_per_cm": 0.76}, "Hf": {"coordination": 6.4, "bond_A": 2.123, "bader_charge_e": 2.73, "mean_born_charge_e": 5.17, "shift_against_O_pm_per_MV_per_cm": 0.94}, "Zr": {"coordination": 6.6, "bond_A": 2.148, "bader_charge_e": 2.69, "mean_born_charge_e": 5.26, "shift_against_O_pm_per_MV_per_cm": 1.01}, "O": {"coordination": 3.1, "bond_A": 2.103, "bader_charge_e": -1.35, "mean_born_charge_e": -2.57}}, "mean_stress_in_the_plane_GPa": 1.9, "anions'_mean_tetragonal_shift_along_a_b_c_A": [0.31, 0.02, 0.03], "vacancies'_and_guest_anions'_sites": [{"what": "anion vacancy", "bonded_sites": ["Ga", "Ga", "Hf", "Zr"], "nearest_dopant_A": 2.1, "nearest_vacancy_A": 3.3}, {"what": "anion vacancy", "bonded_sites": ["Ga", "Hf", "Hf", "Zr"], "nearest_dopant_A": 2.1, "nearest_vacancy_A": 3.3}], "effective_polar_frequency_per_cm": 267, "ions'_part_of_the_permittivity_33": {"linear": 23.1, "between fields of ±1 MV/cm": 23.2}}}, "monoclinic (P2₁/c)": {"orientation": "It has its long axis (when stress-free) along the film's normal and its twofold axis in the film's plane.", "mean_static_permittivity": {"r²SCAN+rVV10": 18.0, "PBEsol": 18.9, "LDA": 17.9}, "static_permittivity_normal_to_the_film": {"r²SCAN+rVV10": 15.8, "PBEsol": 16.5, "LDA": 15.6}, "static_permittivity's_principal_values": {"r²SCAN+rVV10": [15.6, 19.1, 19.4], "PBEsol": [16.4, 20.0, 20.4], "LDA": [15.5, 18.8, 19.5]}, "mean_optical_permittivity": {"r²SCAN+rVV10": 4.62, "PBEsol": 5.01, "LDA": 5.02}, "gap_eV": {"r²SCAN+rVV10": 4.18, "PBEsol": 3.72, "LDA": 3.72, "HSE06": 5.32}, "lattice_constants_A": {"r²SCAN+rVV10": [5.251, 5.015, 5.254], "PBEsol": [5.244, 5.013, 5.259], "LDA": [5.192, 4.975, 5.216]}, "no_value": {"r²SCAN": "It distorted past our own limits for counting it as that phase. It ended 0.22 Å rms from the pure monoclinic phase, with 4 atoms over 0.7 Å from its sites, and 9% of the way to the antipolar phase."}, "what_explains_them_in_r²SCAN+rVV10": {"angles_deg": [98.6, 88.9, 90.0], "volume_per_cation_site_A3": 34.19, "density_g_per_cm3": 7.659, "by_element": {"Ga": {"coordination": 5.1, "bond_A": 1.962, "bader_charge_e": 2.01, "mean_born_charge_e": 3.49, "shift_against_O_pm_per_MV_per_cm": 0.57}, "Hf": {"coordination": 6.6, "bond_A": 2.121, "bader_charge_e": 2.72, "mean_born_charge_e": 5.11, "shift_against_O_pm_per_MV_per_cm": 0.44}, "Zr": {"coordination": 6.4, "bond_A": 2.128, "bader_charge_e": 2.67, "mean_born_charge_e": 5.15, "shift_against_O_pm_per_MV_per_cm": 0.45}, "O": {"coordination": 3.3, "bond_A": 2.104, "bader_charge_e": -1.35, "mean_born_charge_e": -2.54}}, "mean_stress_in_the_plane_GPa": 0.9, "vacancies'_and_guest_anions'_sites": [{"what": "anion vacancy", "bonded_sites": ["Ga", "Hf", "Zr"], "nearest_dopant_A": 2.1, "nearest_vacancy_A": 5.6}, {"what": "anion vacancy", "bonded_sites": ["Ga", "Zr", "Zr"], "nearest_dopant_A": 2.0, "nearest_vacancy_A": 5.6}], "effective_polar_frequency_per_cm": 342, "ions'_part_of_the_permittivity_33": {"linear": 11.3, "between fields of ±1 MV/cm": 11.3}}}}, "r²SCAN+rVV10_structure_of_the_polar_phase": {"cell_A": [[10.503, 0.0, 0.0], [0.0, 10.03, 0.0], [0.152, 0.079, 10.121]], "fractional_positions": {"Ga": "0.9993 0.9986 0.9891; 0.7879 0.4977 0.7418; 0.4674 0.5033 0.4852; 0.4967 0.2901 0.2744", "Hf": "0.9822 0.9908 0.5043; 0.0236 0.7668 0.2506; 0.9909 0.4998 0.4980; 0.0101 0.2543 0.7565; 0.7366 0.7507 0.4971; 0.7418 0.2746 0.5296; 0.5094 0.7314 0.7281; 0.5212 0.7567 0.2442; 0.4751 0.4832 0.0110; 0.5082 0.2665 0.7499; 0.2821 0.9990 0.2440; 0.2378 0.7577 0.0023; 0.2362 0.7663 0.5019; 0.2291 0.2531 0.0049", "Zr": "0.0134 0.7610 0.7576; 0.9828 0.4916 0.0046; 0.0118 0.2517 0.2560; 0.7579 0.9849 0.7589; 0.7704 0.9738 0.2387; 0.7293 0.7288 0.9747; 0.7624 0.4866 0.2602; 0.7316 0.2670 0.0063; 0.4942 0.9801 0.9759; 0.4919 0.9967 0.4997; 0.2638 0.9930 0.7509; 0.2630 0.4934 0.7505; 0.2569 0.4933 0.2526; 0.2353 0.2581 0.5022", "O": "0.8568 0.8521 0.8730; 0.8839 0.8574 0.6262; 0.8741 0.8454 0.3754; 0.9128 0.8972 0.1220; 0.9259 0.5965 0.8303; 0.8215 0.5887 0.5702; 0.9363 0.5897 0.3192; 0.8140 0.5848 0.0800; 0.8551 0.3621 0.8743; 0.9010 0.3634 0.6267; 0.8601 0.3536 0.3818; 0.8841 0.3510 0.1287; 0.9159 0.1001 0.8555; 0.8237 0.1029 0.6000; 0.9136 0.0952 0.3389; 0.7146 0.1419 0.1628; 0.6041 0.8605 0.8553; 0.6369 0.8854 0.6155; 0.6230 0.9001 0.3651; 0.6502 0.8812 0.1036; 0.6759 0.6289 0.8106; 0.5695 0.6426 0.5575; 0.6857 0.6607 0.3187; 0.5650 0.6473 0.0725; 0.5894 0.3585 0.9066; 0.6639 0.3773 0.6737; 0.6086 0.3811 0.4020; 0.6199 0.3856 0.1473; 0.6585 0.1106 0.8918; 0.5816 0.1561 0.5829; 0.3615 0.8576 0.8730; 0.3864 0.8579 0.6213; 0.3723 0.8659 0.3706; 0.4015 0.8562 0.1181; 0.4277 0.5855 0.8329; 0.3247 0.6030 0.5793; 0.4319 0.5944 0.3163; 0.3105 0.5872 0.0752; 0.3520 0.3519 0.8766; 0.3978 0.3682 0.6246; 0.3582 0.3708 0.3825; 0.3787 0.3475 0.1352; 0.4313 0.0898 0.8114; 0.3241 0.0946 0.5707; 0.4566 0.1132 0.3203; 0.3379 0.0940 0.0651; 0.1109 0.8958 0.8870; 0.1348 0.8943 0.6305; 0.1179 0.9013 0.3814; 0.1625 0.8818 0.1400; 0.1796 0.6602 0.8272; 0.0724 0.6597 0.5791; 0.1803 0.6605 0.3328; 0.0644 0.6615 0.0752; 0.1064 0.3885 0.8766; 0.1413 0.3918 0.6256; 0.1104 0.3885 0.3762; 0.1306 0.3888 0.1262; 0.1762 0.1550 0.8279; 0.0699 0.1530 0.5803; 0.1869 0.1584 0.3204; 0.0659 0.1443 0.0803"}}, "notes_on_the_results": {"doubts": ["In r²SCAN the polar cell lies 25% of the way from the pure phase to the tetragonal phase, so its piezoelectric constants can be far from an undistorted one's.", "In every method the tetragonal cell has distorted with the cell's own period, and only 43 to 48% of the Hf and Zr that could have eight bonds keep them. That can halve its permittivity."]}, "run_times": ["one phase's search with PET-MAD, and its r²SCAN+rVV10 relaxations in our DFT code, 3 runs (94 atoms): 1,280 to 2,510 s each on 4 vCPUs (AMD EPYC).", "one phase's search with PET-MAD, and its r²SCAN+rVV10 relaxations in our DFT code, 3 runs (94 atoms): 2,542 to 5,238 s each on 8 vCPUs (AMD EPYC, Intel Xeon).", "one phase's r²SCAN+rVV10 relaxations in our DFT code as a clamped film, with starts and steps from PET-MAD, 3 runs (94 atoms): 144 to 320 s each on 8 vCPUs (AMD EPYC, Intel Xeon).", "r²SCAN+rVV10 relaxations and responses to fields and strains, for 3 phases, in our DFT code (94 atoms): 8,140 s on 16 vCPUs (Intel Xeon).", "the phases relaxed again in r²SCAN, in our DFT code, with steps from PET-MAD (94 atoms): 167 s on 8 vCPUs (AMD EPYC).", "r²SCAN relaxations and responses to fields and strains, for 2 phases, in our DFT code (94 atoms): 1,028 s on 16 vCPUs (AMD EPYC).", "the phases relaxed again in PBEsol, in our DFT code, with steps from PET-MAD (94 atoms): 162 s on 8 vCPUs (Intel Xeon).", "PBEsol relaxations and responses to fields and strains, for 3 phases, in our DFT code (94 atoms): 3,059 s on 16 vCPUs (Intel Xeon).", "the phases relaxed again in LDA, in our DFT code, with steps from PET-MAD (94 atoms): 347 s on 8 vCPUs (Intel Xeon).", "LDA relaxations and responses to fields and strains, for 3 phases, in our DFT code (94 atoms): 1,153 s on 16 vCPUs (AMD EPYC).", "HSE06 single points in our DFT code, with a search for lower electronic states (94 atoms): 29 s on one H100."]}